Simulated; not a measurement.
{"formula": "V2Rh3Ir3", "space_group": "Pmmm", "property": "electric field gradients and quadrupole couplings", "method": {"name": "r²SCAN", "program": "dft", "known_error": "These runs use's own PAW data, which differ from the ground state's."}, "notes": ["The gradients are for atoms at rest. Vzz is the tensor's principal value of largest size. A coupling is the size of eQVzz/h, for the isotope's tabulated quadrupole moment Q (Stone, IAEA, INDC(NDS)-0833, 2021). A site's number counts its element's sites in the structure's order.", "Spin–orbit coupling is left out, which can move the gradients at and beside Ir. In our tests it moved some heavy elements' by next to nothing, and Bi's in Bi₂Se₃ by over half."], "caution": "Some of these results are doubtful; see the notes after them.", "structure": {"cell": {"a": 3.773, "b": 3.79, "c": 7.622}, "sites": [["V", "2q", 0, 0, 0.2501], ["Rh", "1b", 0.5, 0, 0], ["Rh", "1e", 0, 0.5, 0], ["Rh", "1g", 0, 0.5, 0.5], ["Ir", "1d", 0.5, 0, 0.5], ["Ir", "2t", 0.5, 0.5, 0.2499]], "relaxed_in": "r²SCAN", "starting_structure": "a calculated one from the Alexandria database"}, "values": {"sites": {"V": {"Vzz_1e21_V_per_m2": 0.5, "asymmetry": 0.94, "isotope": "51V", "quadrupole_coupling_size_MHz": 0.624, "highest_NQR_line_MHz": 0.121}, "Rh1": {"Vzz_1e21_V_per_m2": -2.3, "asymmetry": 0.3}, "Rh2": {"Vzz_1e21_V_per_m2": -2.01, "asymmetry": 0.92}, "Rh3": {"Vzz_1e21_V_per_m2": -1.94, "asymmetry": 0.2}, "Ir1": {"Vzz_1e21_V_per_m2": 5.17, "asymmetry": 0.89, "Vzz_axis": "along a", "isotope": "191Ir", "quadrupole_coupling_size_MHz": 102, "highest_NQR_line_MHz": 57.3}, "Ir2": {"Vzz_1e21_V_per_m2": -5.68, "asymmetry": 0.4, "Vzz_axis": "along c", "isotope": "191Ir", "quadrupole_coupling_size_MHz": 112, "highest_NQR_line_MHz": 57.5}}}, "ground_state": {"method": "r²SCAN", "program": "dft", "energy_above_hull_meV_per_atom": 8, "magnetic_order": "none"}, "notes_on_the_results": {"notes": ["By Löwdin's projections in the DFT code, Ir1's d orbitals hold 7.88 electrons, and dxy + dx²−y² − (dxz + dyz)/2 − dz² is −0.04, with z along the axis of Vzz; Ir2's d orbitals hold 7.89 electrons, and dxy + dx²−y² − (dxz + dyz)/2 − dz² is +0.01, with z along the axis of Vzz. These counts move charge from anions to cations, so they compare only between sites with like neighbours, and to about 0.03 electron. A positive imbalance makes Vzz more positive, but uneven p orbitals, which aren't counted, often outweigh it.", "The gradient at Ir1 and Ir2 is less sure than the known error says.", "At V, Rh1, Rh2 and Rh3, a coarser mesh of k-points may change the gradient by up to a quarter, or by 0.04 × 10²¹ V/m² where it is small.", "Where the asymmetry is near 1, Vzz's sign and axis say little."]}, "run_times": {"this_property": ["r²SCAN single point with electric field gradients (8 atoms, 3,600 k-points): 66 s on 4 vCPUs (Intel Xeon).", "r²SCAN single point with electric field gradients on a coarser k-mesh as a check (8 atoms, 1,690 k-points): 60 s on 4 vCPUs (Intel Xeon).", "r²SCAN single point (8 atoms, 800 k-points): 51 s on 4 vCPUs (Intel Xeon).", "Together these used 12 vCPU-minutes."]}}